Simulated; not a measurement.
{"formula": "AgRhTe4", "space_group": "P2/m", "property": "orbital make-up of the electronic states", "method": {"name": "r²SCAN+rVV10, with Löwdin's projections of the states", "program": "our DFT code", "known_error": "In our tests on 61 crystals, our DFT code and VASP agreed within 0.05 eV on a centre and 1 point on a share nine times in ten, but another choice of orbitals often changes a share by 10 to 60% of itself, and typically moves a centre by 0.1 eV, or by 0.3 for an early metal's d and 0.7 for a metal's p."}, "notes": ["Our DFT code projects the states on free atoms' orbitals, made orthogonal by Löwdin's method, and our own script averages over energy, so counts and shares are approximate.", "A shell's centre is the mean energy of the middle 80% of its filled states, over all its element's atoms, and its marks are the means around their 10% and 90% points. Its count includes its share of the bonds, so a formally empty shell has one too.", "Energies are from the Fermi level, and states are counted down to −12 eV, or −17 for Te 5s and Te 5p. A shell may have gaps between its marks, so its centre is a mean and needn't be a level. Weight in a distant band can pull a mark far out, and the centre too.", "Densities of states are of both spins, and are converged to about 5%, except beside narrow peaks and in dips. Those at the Fermi level are averaged over about 0.1 eV, so beside a steep edge they take in its tail.", "The rest of the states lies in shells that aren't named, such as most elements' outer s, or in no orbital, as between the atoms. Most metals' empty p shells aren't projected on, so their neighbours' counts and shares take in part of that weight.", "These states are calculated without spin–orbit coupling, which would split Te 5p."], "values": {"filled_shells": {"Ag 4d": {"electrons_per_atom": 9.7, "centre_eV": -5.12, "lower_mark_eV": -5.9, "upper_mark_eV": -3.8}, "Rh 4d": {"electrons_per_atom": 8.3, "centre_eV": -2.88, "lower_mark_eV": -4.9, "upper_mark_eV": -1.3}, "Te 5s": {"electrons_per_atom": 1.9, "centre_eV": -11.61, "lower_mark_eV": -13.0, "upper_mark_eV": -7.2}, "Te 5p": {"electrons_per_atom": 4.2, "centre_eV": -3.27, "lower_mark_eV": -5.8, "upper_mark_eV": -0.9}}, "states_at_the_fermi_level_per_eV_per_atom": 0.33, "mean_states_per_eV_per_atom_in_ranges_from_the_fermi_level": {"−1.5 to 0 eV": 0.56, "−0.3 to 0 eV": 0.29, "0 to 0.3 eV": 0.38, "0 to 1.5 eV": 0.44}, "shares_at_the_fermi_level_percent": {"Te 5p": 73, "Rh 4d": 14, "Ag 4d": 6, "Te 5s": 3, "the rest": 4}, "states_at_the_fermi_level_per_eV_per_atom_of_its_element": {"Ag 4d": 0.12, "Rh 4d": 0.28, "Te 5s": 0.015, "Te 5p": 0.37}}, "structure": {"cell": {"a": 5.224, "b": 4.067, "c": 7.395, "beta": 88.71}, "sites": [["Ag", "1a", 0, 0, 0], ["Rh", "1f", 0, 0.5, 0.5], ["Te", "2m", 0.2811, 0, 0.6198], ["Te", "2n", 0.2387, 0.5, 0.1798]], "relaxed_in": "r²SCAN+rVV10", "starting_structure": "a calculated one from the Alexandria database"}, "ground_state": {"method": "r²SCAN+rVV10", "program": "our DFT code", "energy_above_hull_meV_per_atom": 29, "magnetic_order": "none"}, "notes_on_the_results": {"notes": ["Within 1.5 eV of the Fermi level the density of states, per eV and atom and averaged over about 0.1 eV, is highest (1.05) at −1.35 eV. Within 1.5 eV of the Fermi level it is lowest (0.26) at −0.25 eV."]}, "run_times": {"this_property": ["Our DFT code, r²SCAN+rVV10 single point with density of states (6 atoms, 315 k-points, 1,872-point k-mesh for the density of states): 28 s on 16 vCPUs (AMD EPYC)."]}}